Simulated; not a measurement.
{"formula": "BaTeS2O8", "space_group": "C2/m", "property": "spin–orbit splittings at the band edges", "method": {"name": "r²SCAN with spin–orbit coupling", "program": "dft", "known_error": "In our tests on 11 semiconductors with no atom heavier than tellurium, r²SCAN's split-off energies were typically 5% under the measured ones (in Carrier and Wei, arXiv:cond-mat/0403409), while its gaps are usually too narrow, and its spin splittings have had only one test against measurement (Sakano et al., arXiv:1205.3005)."}, "notes": ["The bands, and so the gap, were made self-consistent with spin–orbit coupling, with no atom moved.", "The crystal has an inversion, which with time reversal keeps every level twofold, so no band's spins are split.", "Coordinates of k are in the reciprocal axes of the conventional cell.", "The remaining notes are on the crystal's structure and ground state.", "The gap in r²SCAN is typically 20 to 30% too narrow, by our tests."], "structure": {"cell": {"a": 11.231, "b": 5.358, "c": 6.777, "beta": 119.8}, "sites": [["Ba", "2a", 0, 0, 0], ["Te", "2d", 0, 0.5, 0.5], ["S", "4i", 0.2058, 0, 0.6961], ["O", "4i", 0.1646, 0, 0.456], ["O", "4i", 0.3532, 0, 0.8507], ["O", "8j", 0.1434, 0.2216, 0.752]], "relaxed_in": "r²SCAN", "starting_structure": "a calculated one from the Alexandria database"}, "values": {"r²SCAN_gap_without_the_coupling_eV": 2.62, "r²SCAN_gap_with_the_coupling_eV": 2.61, "valence_top_at": "near k = (0, 0.6, 0)", "conduction_bottom_at": "zone-boundary point k = (0, 0, 0.5)", "valence_spin_splitting_meV": 0, "valence_spin_splitting_coefficient_α_eV_Å": 0, "conduction_spin_splitting_meV": 0, "conduction_spin_splitting_coefficient_α_eV_Å": 0}, "ground_state": {"method": "r²SCAN", "program": "dft", "energy_above_hull_meV_per_atom": 90, "magnetic_order": "none"}, "notes_on_the_results": {"notes": ["Without the coupling, neither edge is a threefold level that lies clear of the other bands, so no split-off energy is given."]}, "run_times": {"this_property": ["r²SCAN+SOC single point with band energies (12 atoms, 60 k-points, with a search for the band edges over many further k-points): 13 s on 16 vCPUs (Intel Xeon)."]}}